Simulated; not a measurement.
{"formula": "RbYTe2", "space_group": "P6_3/mmc", "property": "infrared spectrum", "method": {"name": "r²SCAN+rVV10, from the harmonic vibrations at Γ and the Born charges, with the response to a field in r²SCAN", "program": "dft", "known_error": "In our tests of r²SCAN on 200 measured infrared and Raman lines of 41 crystals, half of the frequencies were within 1.6% and nine in ten within 7%, soft ones worst, but no intensity was compared with a measurement."}, "notes": ["By symmetry, the optical modes are A1g + E1g + 2E2g, seen in Raman spectra alone; 2A2u + 2E1u, seen in infrared spectra alone; and 2B1g + 2B2u + 2E2u, seen in neither.", "Only a few kinds of bond are examined in naming a mode's motion, so it may also stretch others.", "The lines are at their harmonic, transverse frequencies. Stability away from Γ wasn't calculated. Intensities are areas, averaged over directions and for a mole of the formula as it's written. A relative one has the largest as 100, and is null where symmetry forbids the line. Brackets give the direction of the field that is absorbed. Only the main shares of the kinetic energy are given.", "The values leave out spin–orbit coupling.", "The remaining notes are on the crystal's structure and ground state.", "The gap in r²SCAN+rVV10 is typically 20 to 30% too narrow, by our tests.", "With spin–orbit coupling a gap in r²SCAN+rVV10 is usually too narrow, so it needn't be nearer the real one than the gap without."], "values": {"infrared_active_lines": 4, "strongest_line_cm-1": 129, "its_intensity_km_per_mol": 620, "total_intensity_km_per_mol": 743, "highest_polar_longitudinal_frequency_cm-1": 195, "lines": [{"frequency_cm-1": 31, "symmetry": "E2u", "relative_intensity": null, "raman_active": false, "kinetic_energy": "Te 71%, Y 29%"}, {"frequency_cm-1": 52, "symmetry": "B2u", "relative_intensity": null, "raman_active": false, "kinetic_energy": "Te 73%, Y 27%"}, {"frequency_cm-1": 56, "symmetry": "E2g", "relative_intensity": null, "raman_active": true, "kinetic_energy": "Rb 85%"}, {"frequency_cm-1": 70, "symmetry": "E1u (⊥ c)", "relative_intensity": 0, "raman_active": false, "kinetic_energy": "Rb 79%"}, {"frequency_cm-1": 85, "symmetry": "B1g", "relative_intensity": null, "raman_active": false, "kinetic_energy": "Rb 65%, Te 35%"}, {"frequency_cm-1": 94, "symmetry": "E1g", "relative_intensity": null, "raman_active": true, "kinetic_energy": "Te 100%"}, {"frequency_cm-1": 98, "symmetry": "E2g", "relative_intensity": null, "raman_active": true, "kinetic_energy": "Te 85%"}, {"frequency_cm-1": 100, "symmetry": "A2u (∥ c)", "relative_intensity": 10, "raman_active": false, "kinetic_energy": "Rb 79%, Te 20%"}, {"frequency_cm-1": 121, "symmetry": "A1g", "relative_intensity": null, "raman_active": true, "kinetic_energy": "Te 100%"}, {"frequency_cm-1": 128, "symmetry": "E2u", "relative_intensity": null, "raman_active": false, "kinetic_energy": "Y 71%, Te 29%", "motion": "stretches Y–Te"}, {"frequency_cm-1": 129, "symmetry": "E1u (⊥ c)", "relative_intensity": 100, "raman_active": false, "kinetic_energy": "Y 69%, Te 30%", "motion": "stretches Y–Te"}, {"frequency_cm-1": 136, "symmetry": "B1g", "relative_intensity": null, "raman_active": false, "kinetic_energy": "Te 65%, Rb 35%"}, {"frequency_cm-1": 183, "symmetry": "A2u (∥ c)", "relative_intensity": 8, "raman_active": false, "kinetic_energy": "Y 78%, Te 21%", "motion": "stretches Y–Te"}, {"frequency_cm-1": 195, "symmetry": "B2u", "relative_intensity": null, "raman_active": false, "kinetic_energy": "Y 73%, Te 27%", "motion": "stretches Y–Te"}]}, "structure": {"cell": {"a": 4.48, "c": 16.929}, "sites": [["Rb", "2c", "1/3", "2/3", 0.25], ["Y", "2a", 0, 0, 0], ["Te", "4f", "1/3", "2/3", 0.6009]], "relaxed_in": "r²SCAN+rVV10", "starting_structure": "a calculated one from the Materials Project"}, "ground_state": {"method": "r²SCAN+rVV10", "program": "dft", "energy_above_hull_meV_per_atom": 0, "magnetic_order": "none"}, "notes_on_the_results": {"notes": ["The Born charges, as means over directions and each element's atoms, are 1.28 for Rb, 3.38 for Y and −2.33 for Te. A line's dipole needn't follow from the mean Born charges, since their principal values run from 0.97 to 1.89 for Rb, from 1.63 to 4.25 for Y and from −2.61 to −1.76 for Te."]}, "run_times": {"this_property": ["r²SCAN+rVV10 finite-difference Γ-point phonons with their ground state (8 atoms, 72 k-points): 23 s on 16 vCPUs (AMD EPYC).", "r²SCAN DFPT permittivity and Born charges with their ground state (8 atoms, 72 k-points, 128-point k-mesh for the density and further k-points of its own for the field's response): 23 s on 16 vCPUs (AMD EPYC).", "Together these used 12 vCPU-minutes."]}}